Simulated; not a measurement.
{"formula": "Sn3W(PO4)6", "space_group": "R3", "property": "electric field gradients and quadrupole couplings", "method": {"name": "r²SCAN", "program": "dft", "known_error": "In our tests on 74 crystals, 83 quadrupole couplings of various elements lay typically 10% from the measured ones, and within 25% four times in five, though small ones can be far off."}, "notes": ["The gradients are for atoms at rest. Vzz is the tensor's principal value of largest size. A coupling is the size of eQVzz/h, for the isotope's tabulated quadrupole moment Q (Stone, IAEA, INDC(NDS)-0833, 2021). A site's number counts its element's sites in the structure's order.", "Spin–orbit coupling is left out, which can move the gradients at and beside Sn and W. In our tests it moved some heavy elements' by next to nothing, and Bi's in Bi₂Se₃ by over half.", "We haven't compared a gradient at W with measurement, so the known error doesn't cover it.", "The remaining notes are on the crystal's structure and ground state.", "In a wide-gap oxide of Ti, V, Nb, Ta, Mo or W, the gap in r²SCAN is typically 0 to 15% below the measured edge of absorption, by our tests.", "With spin–orbit coupling a gap in r²SCAN is usually too narrow, so it needn't be nearer the real one than the gap without."], "values": {"sites": {"Sn1": {"Vzz_1e21_V_per_m2": 0.54, "asymmetry": 0.0}, "Sn2": {"Vzz_1e21_V_per_m2": 0.33, "asymmetry": 0.0}, "Sn3": {"Vzz_1e21_V_per_m2": 1.05, "asymmetry": 0.0}, "W": {"Vzz_1e21_V_per_m2": -1.96, "asymmetry": 0.0}, "P1": {"Vzz_1e21_V_per_m2": 3.86, "asymmetry": 0.17}, "P2": {"Vzz_1e21_V_per_m2": 3.68, "asymmetry": 0.18}, "O1": {"Vzz_1e21_V_per_m2": 11.8, "asymmetry": 0.16, "Vzz_axis": "towards a neighbouring P", "isotope": "17O", "quadrupole_coupling_size_MHz": 7.33, "highest_NQR_line_MHz": 2.19}, "O2": {"Vzz_1e21_V_per_m2": 11.7, "asymmetry": 0.41, "Vzz_axis": "at 13° to its shortest bond (to P)", "isotope": "17O", "quadrupole_coupling_size_MHz": 7.22, "highest_NQR_line_MHz": 2.1}, "O3": {"Vzz_1e21_V_per_m2": 11.1, "asymmetry": 0.19, "Vzz_axis": "at 13° to its shortest bond (to P)", "isotope": "17O", "quadrupole_coupling_size_MHz": 6.89, "highest_NQR_line_MHz": 2.05}, "O4": {"Vzz_1e21_V_per_m2": 11.9, "asymmetry": 0.36, "Vzz_axis": "at 17° to its shortest bond (to P)", "isotope": "17O", "quadrupole_coupling_size_MHz": 7.36, "highest_NQR_line_MHz": 2.15}, "O5": {"Vzz_1e21_V_per_m2": 10.3, "asymmetry": 0.13, "Vzz_axis": "towards a neighbouring P", "isotope": "17O", "quadrupole_coupling_size_MHz": 6.4, "highest_NQR_line_MHz": 1.91}, "O6": {"Vzz_1e21_V_per_m2": 9.73, "asymmetry": 0.07, "Vzz_axis": "towards a neighbouring P", "isotope": "17O", "quadrupole_coupling_size_MHz": 6.02, "highest_NQR_line_MHz": 1.8}, "O7": {"Vzz_1e21_V_per_m2": 12.1, "asymmetry": 0.12, "Vzz_axis": "towards a neighbouring P", "isotope": "17O", "quadrupole_coupling_size_MHz": 7.52, "highest_NQR_line_MHz": 2.25}, "O8": {"Vzz_1e21_V_per_m2": 11.4, "asymmetry": 0.34, "Vzz_axis": "at 14° to its shortest bond (to P)", "isotope": "17O", "quadrupole_coupling_size_MHz": 7.07, "highest_NQR_line_MHz": 2.08}}}, "structure": {"cell": {"a": 8.501, "c": 22.473}, "sites": [["Sn", "3a", 0, 0, 0], ["Sn", "3a", 0, 0, 0.2136], ["Sn", "3a", 0, 0, 0.5054], ["W", "3a", 0, 0, 0.7152], ["P", "9b", 0.0466, 0.3797, 0.2737], ["P", "9b", 0.0533, 0.6702, 0.7756], ["O", "9b", 0.0072, 0.8092, 0.0507], ["O", "9b", 0.026, 0.2052, 0.9491], ["O", "9b", 0.0723, 0.2211, 0.5568], ["O", "9b", 0.0873, 0.2262, 0.2645], ["O", "9b", 0.1528, 0.4825, 0.3319], ["O", "9b", 0.1555, 0.6709, 0.4309], ["O", "9b", 0.1772, 0.7284, 0.1207], ["O", "9b", 0.1879, 0.7442, 0.8269]], "relaxed_in": "r²SCAN", "starting_structure": "a calculated one from the Alexandria database"}, "ground_state": {"method": "r²SCAN", "program": "dft", "energy_above_hull_meV_per_atom": 5, "magnetic_order": "none"}, "notes_on_the_results": {"notes": ["By Löwdin's projections, O1's p orbital along the axis of Vzz holds 1.52 electrons, and the two across it 1.81 each on average; O4's p orbital along the axis of Vzz holds 1.51 electrons, and the two across it 1.80 each on average; O7's p orbital along the axis of Vzz holds 1.51 electrons, and the two across it 1.81 each on average. These counts move charge from anions to cations, so they compare only between sites with like neighbours, and to about 0.03 electron. In our tests such counts followed large changes of a gradient, but not always those of about 10%."]}, "run_times": {"this_property": ["r²SCAN single point with electric field gradients (34 atoms, 98 k-points): 17 s on 16 vCPUs (AMD EPYC).", "r²SCAN single point (34 atoms, 98 k-points): 26 s on 16 vCPUs (AMD EPYC).", "Together these used 11 vCPU-minutes."]}}